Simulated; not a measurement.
{"formula": "B4C", "space_group": "Cm", "property": "a dopant's or impurity's charge states, levels and formation energy", "of": {"defect": "Ge on C's site", "site": ["C", "2a", 0.1965, 0, 0.9944]}, "series": ["Guests on C's site in B4C (Cm)", "Ge on C's site in different crystals"], "results": {"r²SCAN": {"method": {"name": "r²SCAN supercell at one k-point, searched from several starting structures in PBEsol, corrected for its size, and set against HSE06's band edges, with the energies of the states that are stable or nearly so from a larger supercell of 315 atoms", "program": "VASP 6.6.1 for the supercells and the alignment of the band edges, and our DFT code for the host's permittivities, gap in HSE06 and competing phases, with our own scripts for the search, the relaxations and the size correction", "known_error": "As it's run here, against 16 measured levels of s and p elements on a site (12 in Si or Ge), this method was 0.09 eV off on average, or 7% of the gap (34% at worst), where guessing mid-gap is 31% off. That passed our mark. It gave no value for 2 more. The tests of the method as it's run here weren't blind: the calculation, and our rules for which values count, were refined after results on those cases had been seen, though nothing was fitted to them. Formation energies were checked only for 8 interstitial 3d metals in Si, and were 0.43 eV (16%) from measured ones on average, and mostly too low.", "formation_energies": "They are VASP's, all lowered by 0.20 eV, which is our DFT code's difference from it on single points at a charge of 0, each with its own elements. That is because VASP's PAW files here are lighter."}, "values": {"host_band_gap_in_HSE06_eV": 3.8, "stable_charges": [0], "transition_levels": [], "formation_energy_with_fermi_level_at_valence_band_top_eV": {"+1": 2.35, "0": 1.99, "-1": 6.21, "-2": 9.74}, "formation_energy_with_fermi_level_in_mid_gap_eV": 1.99, "growth_for_these_energies": {"favours_the_defect": "most", "chemical_potentials_from_elements_at_0_K_eV": {"Ge": 0.0, "C": -0.55}, "in_equilibrium_with": ["elemental Ge", "solid B₁₃C₂ from the Materials Project"]}}, "bader_charges": {"method": "Bader's partition of r²SCAN's density in our DFT code, on VASP's structures and spins, in units of e. They are usually much smaller than formal charges.", "by_the_cell's_charge": {"0": {"guest": 0.32, "atom_that_it_replaces": -2.07, "nearest_neighbours": [{"element": "B", "count": 6, "mean_charge": 0.11, "in_the_perfect_crystal": 0.59}]}}}, "second_code": {"method": "Our DFT code repeated the stable states in r²SCAN as single points on VASP's structures and spins, with its own PAW files and its own energies of the elements. It then searched each for a lower electronic state, with the spin free and the atoms held. The structures, the band edges, any change in a larger supercell and any hydrogen-like estimate are taken from the first calculation, so those aren't checked.", "formation_energy_from_the_elements_in_mid_gap": {"VASP_eV": 2.73, "dft_eV": 2.54, "difference_as_percent": -7.2}, "search_by_charge": {"0": "It found no state more than 0.05 eV lower."}}}, "HSE06": {"method": {"name": "HSE06 supercell at one k-point, with the atoms relaxed from where r²SCAN left them after a search in PBEsol, and corrected for its size, with r²SCAN's changes of energy in a larger supercell of 315 atoms", "program": "Our DFT code, after the semilocal runs in VASP 6.6.1, with our own scripts for the search, the relaxations and the size correction", "known_error": "As it's run here, against 18 measured levels of s and p elements on a site (13 in Si or Ge), this method was 0.08 eV off on average, or 9% of the gap (36% at worst), and mostly too high, where guessing mid-gap is 32% off. That passed our mark. The tests of the method as it's run here weren't blind: the calculation, and our rules for which values count, were refined after results on those cases had been seen, though nothing was fitted to them."}, "values": {"host_band_gap_eV": 3.81, "stable_charges": [0], "transition_levels": []}}, "DD-RSH-CAM": {"method": {"name": "DD-RSH-CAM supercell at one k-point, with the atoms relaxed from where r²SCAN left them after a search in PBEsol, and corrected for its size, with r²SCAN's changes of energy in a larger supercell of 315 atoms", "program": "Our DFT code, after the semilocal runs in VASP 6.6.1, with our own scripts for the search, the relaxations and the size correction", "known_error": "As it's run here, against 16 measured levels of s and p elements on a site (13 in Si or Ge), this method was 0.10 eV off on average, or 10% of the gap (42% at worst), and mostly too high, where guessing mid-gap is 31% off. That passed our mark. It gave no value for 2 more. The tests of the method as it's run here weren't blind: the calculation, and our rules for which values count, were refined after results on those cases had been seen, though nothing was fitted to them."}, "values": {"host_band_gap_eV": 4.02, "stable_charges": [0, -2], "transition_levels": [{"charges": "0/-2", "above_valence_band_eV": 3.92, "below_conduction_band_eV": 0.1}]}}}, "agreement": "The functionals r²SCAN, HSE06 and DD-RSH-CAM disagree on whether this defect can turn negative (an acceptor level): in r²SCAN and HSE06 it is stable at a charge of 0; in DD-RSH-CAM at 0 and −2. A level counts here however deep it is, and needn't dope the crystal. No level has a value in two of them. These results aren't independent: the hybrids start from r²SCAN's structures and spins, or from each other's, and try no other charge, and r²SCAN takes HSE06's band edges.", "formation_energy_from_the_elements_in_mid_gap": {"about": "The guest comes from its element at 0 K, and any atom that it replaces returns to its own, so no compound limits their chemical potentials. The Fermi level is in the middle of HSE06's gap, and each method has its own lowest charge there. The elements have r²SCAN's structures and magnetic orders in each method, but for weak moments and moves worth under 0.05 eV, and any change that r²SCAN found in a larger supercell is added in each. Unless it's noted otherwise, the r²SCAN and rev-vdW-DF2 values are VASP's, shifted by our DFT code's difference from it on single points in r²SCAN. The HSE06 value comes from the same code and supercells as its levels, with no dispersion forces. The rev-vdW-DF2 value comes from single points in VASP on r²SCAN's structures and spins, at each charge within 0.5 eV of the lowest in r²SCAN. HSE06's and rev-vdW-DF2's formation energies haven't been checked against measurements.", "r²SCAN": {"program": "VASP, shifted towards our DFT code", "charge": 0, "energy_eV": 2.54}, "HSE06": {"program": "our DFT code", "charge": 0, "energy_eV": 2.48, "by_charge_with_fermi_level_at_valence_band_top_eV": {"0": 2.48}}, "rev-vdW-DF2": {"program": "VASP, shifted towards our DFT code", "charge": 0, "energy_eV": 2.64}, "agreement": {"on_the_sign": "they agree", "spread_eV": 0.16, "spread_as_percent_of_the_mean_size": 6}}, "explaining_quantities": {"about": "These are for the first supercell, and the charges that came out stable, except those whose energy is only an estimate. Each functional relaxes from the last one's structure, and stops once it's predicted to gain under 8 meV more (16 in r²SCAN, after its first step), so distances may be a few hundredths of an Å off its own minimum, or still the last one's. One k-point can split bonds that should be equal, by as much as 6% for a soft centre in a narrow gap, and so a splitting of that size doesn't show a real distortion. A guest's move off its site may be false too. Orbitals are Kohn–Sham ones at the supercell's one k-point, which misses the band edges, and count from that functional's own valence-band top with no correction for the cell's charge, so they aren't transition levels. The nearest atoms needn't all be bonded.", "host_band_edges_on_r²SCAN's_structure_with_the_mean_potentials_aligned": {"r²SCAN": {"valence_band_top_eV": 0.0, "conduction_band_bottom_eV": 3.24}, "HSE06": {"valence_band_top_eV": -0.43, "conduction_band_bottom_eV": 3.37}}, "host_static_permittivity_in_r²SCAN_principal_values": [7.3, 8.0, 8.2], "r²SCAN": {"moments_and_shares": "within VASP's atomic spheres", "nearest_atoms_of_the_replaced_atom_Å": {"B": [1.66, 1.73, 1.76, 1.76, 1.76, 1.77]}, "by_charge": {"0": {"nearest_atoms_Å": {"B": [1.84, 1.99, 1.99, 2.02, 2.02, 2.02]}, "guest_off_its_site_Å": 0.2, "largest_move_of_a_host_atom_Å": 0.37, "the_cell's_moment_μB": 0, "highest_filled_orbital": {"eV": -0.23, "percent_on_the_guest": 7}, "lowest_empty_orbital": {"eV": 3.43, "percent_on_the_guest": 0}}}}, "HSE06": {"moments_and_shares": "Hirshfeld's and Voronoi's, in our DFT code", "nearest_atoms_of_the_replaced_atom_Å": {"B": [1.66, 1.73, 1.76, 1.76, 1.76, 1.76]}, "by_charge": {"0": {"nearest_atoms_Å": {"B": [1.84, 2.0, 2.0, 2.03, 2.03, 2.03]}, "guest_off_its_site_Å": 0.22, "largest_move_of_a_host_atom_Å": 0.39, "the_cell's_moment_μB": 0, "highest_filled_orbital": {"eV": -0.28, "percent_on_the_guest": 5}, "lowest_empty_orbital": {"eV": 4.01, "percent_on_the_guest": 0}}}}, "DD-RSH-CAM": {"moments_and_shares": "Hirshfeld's and Voronoi's, in our DFT code", "nearest_atoms_of_the_replaced_atom_Å": {"B": [1.66, 1.73, 1.76, 1.76, 1.76, 1.76]}, "by_charge": {"0": {"nearest_atoms_Å": {"B": [1.85, 2.0, 2.0, 2.03, 2.03, 2.03]}, "guest_off_its_site_Å": 0.22, "largest_move_of_a_host_atom_Å": 0.39, "the_cell's_moment_μB": 0, "highest_filled_orbital": {"eV": -0.29, "percent_on_the_guest": 5}, "lowest_empty_orbital": {"eV": 4.21, "percent_on_the_guest": 0}}, "-2": {"nearest_atoms_Å": {"B": [1.9, 2.0, 2.03, 2.07, 2.12, 2.13]}, "guest_off_its_site_Å": 0.33, "largest_move_of_a_host_atom_Å": 0.7, "the_cell's_moment_μB": 0, "highest_filled_orbital": {"eV": 2.0, "percent_on_the_guest": 3}, "lowest_empty_orbital": {"eV": 4.17, "percent_on_the_guest": 0}}}}}, "structure": {"host": {"relaxed_in": "r²SCAN", "relaxed_by": "our DFT code", "cell": {"a": 8.752, "b": 5.594, "c": 5.045, "beta": 118.81}, "sites": [["B", "2a", 0, 0, 0], ["B", "2a", 0.1853, 0, 0.6569], ["B", "2a", 0.3835, 0, 0.6313], ["B", "2a", 0.694, 0, 0.8085], ["B", "4b", 0.0249, 0.1624, 0.324], ["B", "4b", 0.1327, 0.2567, 0.1186], ["B", "4b", 0.251, 0.2543, 0.5142], ["B", "4b", 0.3567, 0.1609, 0.3041], ["C", "2a", 0.1965, 0, 0.9944], ["C", "2a", 0.5729, 0, 0.9234], ["C", "2a", 0.8176, 0, 0.701]], "starting_structure": "a calculated one from the Alexandria database"}, "defect_in_r²SCAN": {"supercell_vectors_Å": [[-4.862, 0.0, 8.841], [-8.752, -5.594, 0.0], [8.752, -5.594, 0.0]], "the_16_nearest_atoms_from_the_guest_by_charge_Å": {"0": [["B", 0.73, 0.0, -1.68], ["B", 0.51, 0.97, 1.66], ["B", 0.51, -0.97, 1.66], ["B", -1.1, -1.52, 0.76], ["B", -2.01, 0.0, 0.22], ["B", -1.1, 1.52, 0.76], ["B", 0.26, -2.79, -0.67], ["B", 0.26, 2.79, -0.67], ["B", 2.45, 0.0, -1.58], ["B", 1.57, 1.44, -2.1], ["B", 1.57, -1.44, -2.1], ["B", -0.07, 0.0, 3.01], ["B", -0.96, -1.44, 2.47], ["B", -0.96, 1.44, 2.48], ["C", -2.8, 0.0, -1.17], ["C", -1.08, -2.84, -0.15]]}}}, "notes": {"on all the methods": ["Charges from +2 to −2 were calculated, in a supercell of 120 atoms whose images lie 10.1 Å apart. There, at one mean-value k-point, away from Γ, VASP relaxed 134 defect structures with PBEsol, and then, with r²SCAN, the best at each charge that the defect held. A relaxation stops, often at its first step in the second functional, once it is predicted to gain under 4 meV more in the first or 8 meV in the second (16 after its first step), and that gain is counted. One that runs out of steps may have up to 50 meV left. The size correction (after Kumagai and Oba) uses a static permittivity of 7.3 to 8.2 by axis. Of the structures in PBEsol, 32 began from random distortions on the reported site, at charges of +1, 0, −1 and −2, and twelve of these came to no usable end. Where PBEsol left other forms near the best there, the lowest few were relaxed in r²SCAN too. Last, three in PBEsol began from the best structure of a nearby charge. That stage found no clearly lower state that is counted. Each of three sites of C had its own search through the charges. The numbers here are for the site C1, on which the defect costs least in r²SCAN, to within 0.1 eV, in mid-gap.", "The levels on the other sites are only for information, and are from r²SCAN's energies in the first supercell, counted from HSE06's valence-band top. On C2 it costs 3.29 eV more in mid-gap, and has (+2/0) at 1.25 eV; (0/−1) at 3.65 eV; (−1/−2) at 3.75 eV. On C3 it costs 3.71 eV more in mid-gap, and has (+2/0) at 1.38 eV; (0/−1) at 3.58 eV; (−1/−2) at 3.71 eV.", "An electron that might trap itself beside it wasn't sought.", "Only the nearest neighbours are listed, so longer bonds may be left out.", "An element's sites are numbered in the order in which the structure lists them.", "Every value leaves out spin–orbit coupling, which in r²SCAN hardly changes the host's gap.", "The host was relaxed with its symmetry kept. On a coarser k-mesh that both codes took, VASP's gap with the supercell's PAW files differs from our DFT code's in HSE06 by −0.003 eV (−0.1%), and in DD-RSH-CAM by −0.001 eV (+0.0%).", "DD-RSH-CAM's share of exact exchange comes from the electronic permittivity in r²SCAN, and wasn't made self-consistent. Fitted to the screening in the random-phase approximation on r²SCAN's bands, its inverse range is 1.51 Å⁻¹.", "The search can still miss a lower structure. In 91 settled defects of a random sample, twelve further random starting structures at each charge that they held lowered the least energy at some Fermi level by over 0.1 eV in 11, in r²SCAN's first supercell. The median of those falls was 0.4 eV (17% of the gap), and the largest 1.9 eV. Counting unstable charges too, 27 of 424 states fell by over 0.1 eV. This record's values include no such further random structures.", "To scale any error here, 0.1 eV is 2.6% of this crystal's gap in HSE06. The tests and other runs of ours that the methods' notes cite mostly used earlier builds of the programs."], "on r²SCAN": ["Aligned by the mean electrostatic potential, HSE06's valence-band top lies 0.43 eV below r²SCAN's, and its conduction-band bottom 0.13 eV above r²SCAN's, whose gap is 3.24 eV with the supercell's settings. Unless it is said below, a deep level stays put while those edges move, so its depth changes by that edge's shift.", "With r²SCAN, VASP also relaxed the states that are stable or nearly so in a larger supercell, of 315 atoms whose images lie 13.3 Å apart, and corrected them likewise. That changed their energies by −0.14 eV at 0 and +0.01 eV at −2. The results include those changes, while the structures are the first cell's. Any other charge takes the change of the nearest one that was repeated. Counting from the valence-band top, the first cell alone gave no level in the gap. A still larger cell might move the formation energy by up to as much again, either way.", "The defect is neutral at every Fermi level, with no level in the gap. No positive state was found to be stable in the gap (though the crossing (+1/0) lies only 0.36 eV inside the valence band). No negative state was found to be stable in the gap (though the crossing (0/−2) lies only 0.08 eV inside the conduction band).", "At a charge of 0, it has 6 B at 1.84 to 2.02 Å, where C had 6 B at 1.66 to 1.76 Å.", "At a charge of −2 it or the atoms near it can rearrange, but the best such structure that was found misses being stable by 0.15 eV where it comes nearest: it has 6 B at 1.89 to 2.12 Å, where C had 6 B at 1.66 to 1.76 Å, and lies 0.3 Å off the site.", "With the Fermi level at the valence-band top, the formation energy is 3.15 eV at a charge of +2. By these runs that charge is never stable, and in a larger cell the defect may not keep it.", "At a charge of +1 and −1, where it isn't stable, the last carriers may be the band's own, which only so small a cell holds near the defect. HSE06 often makes so wide a gap too narrow, by a few tenths of an eV or, in the widest, by over 2 eV, so levels may lie further from one edge or both than is given, and one just inside the true gap may be missed. The edges' error also passes into the formation energies of charged states, and of those with a shallow or localised carrier.", "The chemical potentials rest on energies at 0 K in r²SCAN, by our DFT code, of the elements, the host and any competing phases, each relaxed within its symmetry and searched for lower magnetic states in small cells. Those phases were picked from lists of known and predicted crystals by earlier calculations and learned potentials' estimates, so one may have been missed. Unmeasured cells that seem to be only the host with a little of the guest weren't counted."], "on HSE06": ["Our DFT code then relaxed the perfect cell and five of the defect's structures in HSE06, on the same lattice. The perfect cell's atoms hardly moved. The valence-band top and the gap of 3.81 eV are HSE06's by our DFT code for the crystal's own cell, whose atoms were relaxed likewise, but on a k-mesh and with its symmetry kept. That widened the gap by 0.01 eV.", "At each structure's end our DFT code searched for a lower electronic state, with the net spin free. The atoms were held in that search, so it can miss a state that is lower only once they have moved. For the states that count it found none more than 0.03 eV lower.", "With r²SCAN, VASP also relaxed the states that are stable or nearly so in a larger supercell, of 315 atoms whose images lie 13.3 Å apart, and corrected them likewise. That changed their energies by −0.14 eV at 0 and +0.01 eV at −2. HSE06 wasn't run in that cell, and its energies at those charges are given the same changes. Any other charge takes the change of the nearest one that was repeated.", "The defect is neutral at every Fermi level, with no level found in the gap. No positive state was found to be stable in the gap (though the crossing (+1/0) lies only 0.27 eV inside the valence band). No negative state was found to be stable in the gap (though the crossing (0/−2) lies only 0.03 eV inside the conduction band).", "Counting from the valence-band top, the study from r²SCAN's energies, in HSE06's gap of 3.80 eV on r²SCAN's structure, has no level in the gap.", "At a charge of 0, it has 6 B at 1.84 to 2.03 Å, where C had 6 B at 1.66 to 1.76 Å.", "At a charge of −2 it can rearrange, but the best such structure that was found misses being stable by 0.06 eV where it comes nearest: it has 6 B at 1.89 to 2.13 Å, where C had 6 B at 1.66 to 1.76 Å, and lies 0.3 Å off the site, and 2 B atoms have moved 0.5 to 0.7 Å off their sites.", "The defect's own relaxation in HSE06 gained 0.06 eV at +2, 0.02 eV at +1, 0.02 eV at 0, 0.02 eV at −1 and 0.02 eV at −2.", "HSE06 often makes so wide a gap too narrow, by a few tenths of an eV or, in the widest, by over 2 eV, so levels may lie further from one edge or both than is given, and one just inside the true gap may be missed."], "on DD-RSH-CAM": ["Our DFT code then relaxed the perfect cell and five of the defect's structures in DD-RSH-CAM, on the same lattice. The perfect cell's atoms hardly moved. The valence-band top and the gap of 4.02 eV are DD-RSH-CAM's by our DFT code for the crystal's own cell, whose atoms were relaxed likewise, but on a k-mesh and with its symmetry kept. That narrowed the gap by 0.01 eV. DD-RSH-CAM's share of exact exchange falls from 100% at short range to 15% at long range, which is the inverse of the crystal's electronic permittivity, and is half way between at 0.3 Å.", "At each structure's end our DFT code searched for a lower electronic state, with the net spin free. The atoms were held in that search, so it can miss a state that is lower only once they have moved. For the states that count it found none more than 0.03 eV lower.", "With r²SCAN, VASP also relaxed the states that are stable or nearly so in a larger supercell, of 315 atoms whose images lie 13.3 Å apart, and corrected them likewise. That changed their energies by −0.14 eV at 0 and +0.01 eV at −2. DD-RSH-CAM wasn't run in that cell, and its energies at those charges are given the same changes. Any other charge takes the change of the nearest one that was repeated.", "As the Fermi level rises through the gap, the defect's charge goes from 0 to −2. (0/−2) lies 3.92 eV above the valence-band top and 0.10 eV below the conduction-band bottom. It takes more than one electron at once (negative U), and there the charge −1 lies 0.26 eV higher. No positive state was found to be stable in the gap (though the crossing (+1/0) lies only 0.13 eV inside the valence band).", "Counting from the valence-band top, the study from r²SCAN's energies, in HSE06's gap of 3.8 eV, has no level in the gap.", "At a charge of 0, it has 6 B at 1.85 to 2.03 Å, where C had 6 B at 1.66 to 1.76 Å. At a charge of −2, it has 6 B at 1.90 to 2.13 Å, where C had 6 B at 1.66 to 1.76 Å, and lies 0.3 Å off the site, and one B atom has moved 0.7 Å away from the defect's site.", "The defect's own relaxation in DD-RSH-CAM gained 0.06 eV at +2, 0.03 eV at +1, 0.02 eV at 0, 0.02 eV at −1 and 0.02 eV at −2.", "The following capture's numbers are only for information, and aren't settled, since one of its two states isn't counted as stable. At a charge of −2 the defect can capture a hole from the valence-band top, which frees 3.66 eV. Its luminescence isn't settled, since a carrier has a wide orbital, which in so small a cell gains too much by exchange with itself, so these numbers are only for information. The atoms then move, by 3.4 amu^½ Å in mass-weighted distance, and give 0.70 eV to phonons, so the emission peaks at 2.96 eV. Of that relaxation, 0.03 eV is the correction for the cell's size, mostly for the ions' polarisation beyond it. The motion and its forces are only those within the cell. By the forces that set off that motion, the phonons' mean energy is 66 meV, and so the Huang–Rhys factor is 11. That makes the band 0.51 eV wide at half its height in the cold, and 0.55 eV at 300 K. The two states' parabolas cross 3.1 eV up, which is the classical barrier to capture without light. Any error in DD-RSH-CAM's gap passes into these energies. This capture is at the level (−1/−2), 3.66 eV above the valence-band top and 0.36 eV below the conduction-band bottom. That isn't among the levels above, since the state at a charge of −1 misses being stable by 0.26 eV where it comes nearest. In that state, with one unpaired electron, it has 6 B at 1.85 to 2.05 Å, where C had 6 B at 1.66 to 1.76 Å.", "That near the conduction-band bottom, and at so high a charge, (0/−2) may not lie in the gap at all, given the error of the correction for the cell's size."]}, "run_times": ["HSE06 single point, with a search for lower states, in our DFT code (120 atoms): 161 s on 8 vCPUs (AMD EPYC).", "HSE06 relaxation, with a search for lower states, in our DFT code (120 atoms): 82 s on 8 vCPUs (AMD EPYC).", "HSE06 band edges of the host in our DFT code (15 atoms): 17 s on 16 vCPUs (AMD EPYC).", "HSE06 relaxation of the host's own cell in our DFT code (15 atoms): 28 s on 8 vCPUs (AMD EPYC).", "HSE06 band edges of the host in our DFT code (15 atoms): 174 s on 8 vCPUs (Intel Xeon).", "HSE06 relaxation, with a search for lower states, in our DFT code, 5 runs (120 atoms): 12 to 21 s each on one H200.", "DD-RSH-CAM single point, with a search for lower states, in our DFT code (120 atoms): 174 s on 8 vCPUs (AMD EPYC).", "DD-RSH-CAM relaxation, with a search for lower states, in our DFT code (120 atoms): 95 s on 8 vCPUs (AMD EPYC).", "DD-RSH-CAM band edges of the host in our DFT code (15 atoms): 22 s on 16 vCPUs (AMD EPYC).", "DD-RSH-CAM relaxation of the host's own cell in our DFT code (15 atoms): 44 s on 8 vCPUs (AMD EPYC).", "DD-RSH-CAM band edges of the host in our DFT code (15 atoms): 63 s on 8 vCPUs (AMD EPYC).", "DD-RSH-CAM relaxation, with a search for lower states, in our DFT code, 5 runs (120 atoms): 17 to 24 s each on one H200.", "DD-RSH-CAM single point, with a search for lower states, in our DFT code (120 atoms): 16 s on one H200.", "HSE06 single point of a reference in our DFT code, 2 runs (2 to 4 atoms): 16 to 22 s each on 8 vCPUs (AMD EPYC).", "r²SCAN single point, with a search for lower states, in our DFT code, 2 runs (120 atoms): 45 to 81 s each on 8 vCPUs (AMD EPYC, Intel Xeon).", "r²SCAN single point of a reference in our DFT code, 2 runs (2 to 4 atoms): 4 s each on 8 vCPUs (AMD EPYC)."]}